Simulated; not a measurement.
{"formula": "HfZr5", "space_group": "Cmmm", "property": "plasma frequency and Fermi velocity", "method": {"name": "r²SCAN", "program": "The DFT code and BoltzTraP2 26.3.1", "known_error": "In our tests on 28 metals, its plasma frequencies missed the measured ones by 13% in the median and were mostly too high, most of all in the magnets Fe and FeSn, at 1.7 and 2.6 times the measured."}, "notes": ["BoltzTraP2 interpolated the bands from 1620 irreducible k-points. The sums over the Fermi surface are at 300 K, without spin–orbit coupling. The plasma frequency is Drude's, unscreened. All electrons are taken to have one mean free path λ, which isn't calculated. Correlations that make electrons heavier are left out."], "structure": {"cell": {"a": 4.526, "b": 13.575, "c": 4.524}, "sites": [["Hf", "2a", 0, 0, 0], ["Zr", "2c", 0.5, 0, 0.5], ["Zr", "4i", 0, 0.335, 0], ["Zr", "4j", 0, 0.165, 0.5]], "relaxed_in": "r²SCAN", "starting_structure": "a calculated one from the Alexandria database"}, "values": {"plasma_frequency_eV": 5.61, "rms_fermi_velocity_1e5_m_per_s": 4.46, "resistivity_times_mean_free_path_1e-16_ohm_m2": 7.45, "lowest_plasma_frequency_eV": 5.26, "highest_plasma_frequency_eV": 5.81, "resistivity_times_mean_free_path_along_best_axis_1e-16_ohm_m2": 6.86, "resistivity_times_mean_free_path_along_worst_axis_1e-16_ohm_m2": 8.89}, "ground_state": {"method": "r²SCAN", "program": "dft", "energy_above_hull_meV_per_atom": 87, "magnetic_order": "none"}, "notes_on_the_results": {"notes": ["The plasma frequency is 5.81 eV along a, 5.74 along c and 5.26 along b, with a root mean square of 5.61. On their own k-mesh, these sums have 1.40 states per eV and atom at the Fermi level.", "The resistivity times λ is 6.86 × 10⁻¹⁶ Ω m² along a, 6.93 along c and 8.89 along b, with a harmonic mean of 7.45.", "The remaining notes are on the crystal's structure and ground state.", "Another structure of this formula, one from our own calculations in space group Pmmm, lies 87 meV per atom below the crystal."]}, "run_times": {"this_property": ["r²SCAN single point with band energies (6 atoms, 288 k-points, bands at 100 k-points): 12 s on 4 vCPUs (Intel Xeon).", "r²SCAN single point with band energies, 6 runs (6 atoms, 288 k-points): from 5 s (bands at 320 k-points) to 13 s (bands at 638 k-points) on 16 vCPUs, summing to 45 s.", "BoltzTraP2, band interpolation and Boltzmann transport, 4 runs (6 atoms, 11 bands): from 5 s (100 irreducible k-points) to 16 s (1,620 irreducible k-points) on 4 vCPUs (AMD EPYC), summing to 34 s.", "Together these used 15 vCPU-minutes."]}}